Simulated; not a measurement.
{"formula": "MgCu2", "space_group": "Fd-3m", "property": "sound speeds, the Debye temperature, and rough estimates of the thermal conductivity", "method": {"name": "Christoffel's equation for sound, starting from the crystal as relaxed in AM05", "program": "VASP 6.6.1", "run_in": "AM05", "by_quantity": ["Debye temperature, longitudinal speed of sound, transverse speed of sound: AM05, from the elastic constants"], "in_general": "The elastic constants, from strained cells in the ground state's own method, give the speeds and the Debye temperature. Cahill's model gives the conductivity of a glass, and Slack's formula a rough one for the crystal, with no scattering calculated and the anharmonicity guessed from Poisson's ratio. In our test on 51 measured crystals, with r²SCAN's elastic constants, Slack's was typically off by a factor of 2.6, either way. The ground state's own program gives the stresses. Our own scripts fit the elastic constants to them, and apply the published formulas.", "as_run": ["The strained cells have a Gaussian smearing of 0.1 eV, on a k-mesh whose supercell is about 100 Å across."]}, "structure": {"origin_choice": 2, "cell": {"a": 6.952}, "sites": [["Mg", "8a", 0.125, 0.125, 0.125], ["Cu", "16d", 0.5, 0.5, 0.5]], "relaxed_in": "AM05", "starting_structure": "a measured one from the Crystallography Open Database"}, "values": {"longitudinal_sound_speed_of_a_polycrystal_in_km/s": 5.14, "shear_sound_speed_of_a_polycrystal_in_km/s": 2.67, "Debye_mean_of_the_sound_speeds_in_km/s": 2.98, "highest_sound_speed_in_any_direction_in_km/s": 5.3, "lowest_sound_speed_in_any_direction_in_km/s": 2.37, "acoustic_impedance_of_a_polycrystal_in_MRayl": 30.8, "Debye_temperature_from_the_elastic_constants_in_K": 369, "least_lattice_thermal_conductivity_at_300_K_by_Cahill's_model_in_W/(m_K)": 0.9, "lattice_thermal_conductivity_at_300_K_by_Slack's_formula_in_W/(m_K)": null}, "notes_on_the_results": {"notes": ["Sound, from the elastic constants by VASP's AM05: in a polycrystal 5.14 km/s lengthwise and 2.67 in shear, from a bulk modulus of 101 GPa, a shear modulus of 42.8 GPa and a density of 5.99 g/cm³. Its acoustic impedance is 30.8 MRayl.", "The three waves' speeds in km/s are 4.93, 2.90 and 2.90 along a. Over all directions they range from 2.37 to 5.30.", "Debye temperature: 369 K, from a mean speed of 2.98 km/s, which is over the single crystal's directions and weights the slowest waves most.", "Cahill's model gives 0.90 W/(m K) at 300 K for the conductivity that its lattice would have as a glass, which is roughly the least that it could have.", "In AM05 it is a metal, whose electrons carry and scatter heat, so Slack's estimate is left out.", "The strained cells have a Gaussian smearing of 0.1 eV, on a k-mesh whose supercell is about 100 Å across. A Gaussian smearing of 0.1 eV, as here, can hide a softness that comes from flat bands at the Fermi level, and this calculation tests neither that width nor its k-mesh."]}, "run_times": {"this_calculation": ["The learned potential PET-OMat, finite-difference Hessian to precondition DFT's relaxation, 2 runs (6 atoms): 8 s each on 4 vCPUs (AMD EPYC).", "VASP, AM05 relaxation in a fixed cell for the elastic constants, 2 runs (6 atoms, 21×21×21 k-mesh, 2 steps): 31 to 36 min each on 16 vCPUs (AMD EPYC).", "Together these used 18 vCPU-hours."]}}